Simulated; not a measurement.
{"material": "amorphous Y₂O₃ on Ge", "family": "amorphous insulators on silicon, germanium and other cubic channels", "design": {"channel": "Ge", "host": "Y", "guest": null, "share": 0.3, "nitrogen": 0}, "what": "band alignment of amorphous Y₂O₃ and Ge(001), as the mean of 10 stacks", "method": "A stack is periodic, with two abrupt interfaces on Ge(001), and has no native oxide, interlayer, hydrogen or fixed charge. The insulator has just enough extra anions to take the electrons of the faces' cut bonds. The insulator was melted and quenched between the faces by the learned potential PET-MAD, with every mass set to 25 u, under restraints that keep the channel whole, its back bonds free of anions, the anions apart and the film unpolarised. Then r²SCAN relaxed it for up to about eight steps at one k-point, with the channel's inner planes held, and lined up the two sides by the potentials at their atoms. The insulator's edges are medians over 6 cells of the glass alone, which PET-MAD quenched and r²SCAN relaxed. They are from PBE0 with 1/ε∞ of exact exchange, in one snapshot of PET-MAD's zero-point and 300 K vibrations. The channel's edges are HSE06's at r²SCAN's lattice, with the valence edge raised as spin–orbit coupling raises r²SCAN's. The code is our DFT code, but for the channel's lattice and spin–orbit shift and the glass's ε∞, which are VASP's. The optical permittivity is from r²SCAN in VASP.", "check_against_measurements": {"summary": "This method failed its check, against internal photoemission from one group on 12 channels and photoemission from seven groups on silicon. Between channels, a change in the insulator's conduction edge over the channel's valence edge was 0.68 eV off (root mean square), where 0.5 was allowed and predicting no change gives 0.70. A change of insulator was 0.69 eV off for electrons, against 0.64, and 0.87 for holes, against 0.92. Without silica, both were about twice as far off as predicting no change. Against internal photoemission, the conduction edges of insulators other than silica lay 0.5 eV too low on silicon, on average, and 0.5 eV too high on germanium. Barriers for holes were 0.7 eV too high on average, and Al₂O₃'s and HfO₂'s on silicon 0.9 to 2.3 eV too high. Nine of the alloy channels weren't compared, SiGe among them. The channel's gap, which the barrier for electrons subtracts, is unchecked, as are the density, the permittivity and the bonds.", "properties": {}}, "caveats": ["The potential feels no long-range field, and it sets where the ions near the interface end up, and so the interface's dipole. Melting eight pairs again in r²SCAN moved their mean barriers by up to 0.7 eV, and the standard errors leave that out.", "A stack has a gap if r²SCAN gives it over 0.3 eV at its one k-point. The others are averaged in, and the mean is unsound if they are the majority.", "By our own rule, a cell is partly crystallised if its cations' strongest Bragg peak is over half a perfect crystal's. Glassy ones have 0.15 to 0.4 of it, and some lie between.", "The hybrid's gaps of these glasses can miss those of real films by about 2 eV either way. Silica's is 9.9 eV against a measured 8.9 (Afanas'ev and Stesmans, 2000)."], "percent_of_stacks_with_a_gap": 90.0, "channel_gap_ev": 0.618, "values": {"electron_barrier_ev": 2.409, "hole_barrier_ev": 2.436, "insulator_gap_ev": 5.464, "density_g_cm3": 4.997, "optical_permittivity": 3.81}, "standard_errors_of_sampling": {"electron_barrier_ev": 0.102, "hole_barrier_ev": 0.087, "insulator_gap_ev": 0.091, "density_g_cm3": 0.03, "optical_permittivity": 0.018}, "standard_deviation_between_stacks_ev": 0.255, "with_the_glass_edges_from": {"r2scan": {"electron_barrier_ev": 1.746, "hole_barrier_ev": 1.396}, "hse06": {"electron_barrier_ev": 2.016, "hole_barrier_ev": 2.12}, "dielectric_dependent_pbe0_at_rest": {"electron_barrier_ev": 2.394, "hole_barrier_ev": 2.596}}, "partly_crystallised_but_counted_with_the_rest": {"stacks": "0 of 10", "cells_of_the_glass": "3 of 6"}, "definitions": "The barrier for holes is the channel's valence edge less the insulator's, and that for electrons is the insulator's conduction edge less the channel's. By our own rule, the glass's valence edge passes over one filled level for every 20 anions, which in oxides usually puts it 0.2 to 0.7 eV under the highest, and with nitrogen can put it further. Its conduction edge passes over up to as many empty levels that are spread over fewer than ten atoms.", "run_times": ["r²SCAN and HSE06 on the channel's crystal in our DFT code (8 atoms): 44 s on 16 vCPUs (Intel Xeon).", "melt, quench and vibrations of the glass with PET-MAD, 6 runs (100 atoms): 794 to 1,457 s each on 4 vCPUs (AMD EPYC, Intel Xeon).", "r²SCAN relaxation of the glass in our DFT code, 6 runs (100 atoms): 71 to 793 s each on 16 vCPUs (AMD EPYC, Intel Xeon).", "levels of the glass in our DFT code, once with HSE06 and twice with dielectric-dependent PBE0, 6 runs (100 atoms): 268 to 374 s each on 16 vCPUs (AMD EPYC, Intel Xeon).", "melt and quench of the insulator on the channel with PET-MAD, 10 runs (224 atoms): 803 to 1,233 s each on 16 vCPUs (AMD EPYC, Intel Xeon).", "r²SCAN relaxation of the stack in our DFT code, 10 runs (224 atoms): 229 to 606 s each on 16 vCPUs (AMD EPYC, Intel Xeon)."]}